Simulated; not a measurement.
{"formula": "DyIrSi3", "space_group": "I4mm", "property": "Seebeck coefficient against doping and temperature", "of": {"carriers": "holes"}, "method": {"name": "Boltzmann equation at a constant relaxation time, on HSE06's bands without spin–orbit coupling, as our own script fitted them to its levels and r²SCAN's", "program": "Our DFT code and BoltzTraP2 26.3.1", "known_error": "In our tests on five undoped semimetals at 300 K, it had the wrong sign in two, and missed the measured coefficients by 8 to 79 μV/K, while it gave another, Fe₂VAl, a false gap of about 1 eV. In later tests with our DFT code on ScAs and WSi₂, whose bands overlap by over 1 eV, it had the right signs, and missed their small coefficients by up to 7 μV/K. Our only test on a doped crystal whose bands overlap by over 0.1 eV in r²SCAN was Cu₃SbSe₄, which is really a semiconductor, and there it missed measured coefficients by up to 370 μV/K. Those tests were with spin–orbit coupling."}, "notes": ["Each mass is that of one parabolic band with as many holes and the same conductivity or Seebeck coefficient. Those are of the holes alone, and count the undoped crystal's own among them.", "The values without an axis are for grains of all orientations side by side.", "While one sign of carrier conducts, the coefficient depends on how the relaxation time changes with energy, and not on its length. The second set of values has scattering in proportion to the density of states, which in doped crystals missed measurements by more, nearly always falling short, and sometimes had the wrong sign. Among undoped semimetals it had the measured sign in CoSi, NbP, NbAs, TaAs and ScAs, but on r²SCAN's bands not in Fe₂VAl.", "Doping only moves the Fermi level in the static crystal's bands, which is crude at 10²¹ per cm³. Phonon drag and polarons are left out, and whether the crystal can be so doped or so heated isn't calculated.", "The remaining notes are on the crystal's structure and ground state.", "A real form can lie above another if it is made at high pressure or temperature. DFT can also misrank two forms, as r²SCAN puts rutile above anatase, and hcp Co above bcc.", "Dy is calculated as trivalent, with its 4f electrons held in the core, so their moment and levels are left out. Its PAW file is pslibrary's, regenerated with an added f projector that was set by agreement with VASP.", "The ground state's values with spin–orbit coupling are our DFT code's without it, plus the changes that VASP finds in r²SCAN, since our DFT code can't add it with our PAW files that hold 4f electrons in the core."], "caution": "Some of these results are doubtful; see the notes after them.", "values": {"net_doping_per_cm3": [1e+18, 1e+19, 1e+20, 1e+21], "seebeck_coefficient_microvolt_per_K": {"300 K": [2, 2, 2, 2], "600 K": [4, 4, 4, 3], "900 K": [5, 5, 5, 4]}, "seebeck_coefficient_with_scattering_by_density_of_states_microvolt_per_K": {"300 K": [6, 5, 5, 3], "600 K": [9, 9, 9, 5], "900 K": [12, 12, 11, 7]}, "seebeck_coefficient_by_axis_microvolt_per_K": {"a": {"300 K": [2, 2, 2, 2], "600 K": [3, 3, 3, 3], "900 K": [2, 2, 2, 2]}, "c": {"300 K": [3, 3, 3, 2], "600 K": [6, 6, 6, 5], "900 K": [10, 10, 10, 8]}}, "conductivity_over_relaxation_time_1e18_per_ohm_m_s": {"300 K": [410, 410, 410, 420], "600 K": [410, 410, 410, 420], "900 K": [410, 410, 410, 410]}, "conductivity_over_relaxation_time_by_axis_1e18_per_ohm_m_s": {"a": {"300 K": [410, 410, 410, 420], "600 K": [410, 410, 410, 420], "900 K": [410, 410, 410, 420]}, "c": {"300 K": [400, 400, 400, 420], "600 K": [400, 400, 400, 410], "900 K": [400, 400, 400, 410]}}, "undoped_seebeck_coefficient_microvolt_per_K": {"300 K": 2, "600 K": 4, "900 K": 5}, "undoped_seebeck_coefficient_with_scattering_by_density_of_states_microvolt_per_K": {"300 K": 6, "600 K": 9, "900 K": 12}, "undoped_seebeck_coefficient_by_axis_microvolt_per_K": {"a": {"300 K": 2, "600 K": 3, "900 K": 2}, "c": {"300 K": 3, "600 K": 6, "900 K": 10}}, "undoped_conductivity_over_relaxation_time_1e18_per_ohm_m_s": {"300 K": 410, "600 K": 410, "900 K": 410}, "undoped_conductivity_over_relaxation_time_by_axis_1e18_per_ohm_m_s": {"a": {"300 K": 410, "600 K": 410, "900 K": 410}, "c": {"300 K": 400, "600 K": 400, "900 K": 400}}, "undoped_carriers_of_each_sign_per_cm3": {"300 K": 3.5e+21, "600 K": 3.5e+21, "900 K": 3.5e+21}, "fermi_level_below_the_valence_band_top_eV": {"300 K": [0.99, 1.0, 1.0, 1.08], "600 K": [1.0, 1.0, 1.0, 1.08], "900 K": [1.0, 1.0, 1.01, 1.08]}, "conductivity_mass_in_electron_masses": {"300 K": [0.5, 0.5, 0.5, 0.5], "600 K": [0.51, 0.51, 0.51, 0.5], "900 K": [0.51, 0.51, 0.51, 0.51]}, "seebeck_mass_in_electron_masses": {"300 K": [0.95, 0.95, 0.94, 0.84], "600 K": [0.94, 0.94, 0.93, 0.83], "900 K": [0.89, 0.89, 0.88, 0.81]}, "highest_power_factor_over_relaxation_time_1e10_W_per_m_K2_s": {"300 K": 0.19, "600 K": 0.63, "900 K": 0.91}, "doping_at_that_power_factor_per_cm3": {"300 K": 1e+17, "600 K": 1e+17, "900 K": 1e+17}, "seebeck_coefficient_at_that_power_factor_microvolt_per_K": {"300 K": 2, "600 K": 4, "900 K": 5}, "overlap_of_these_bands_eV": 2.35}, "structure": {"cell": {"a": 4.166, "c": 9.775}, "sites": [["Dy", "2a", 0, 0, 0], ["Ir", "2a", 0, 0, 0.3449], ["Si", "2a", 0, 0, 0.5822], ["Si", "4b", 0, 0.5, 0.2323]], "relaxed_in": "r²SCAN", "starting_structure": "a calculated one from the Materials Project"}, "ground_state": {"method": "r²SCAN", "program": "our DFT code", "energy_above_hull_meV_per_atom": 25, "magnetic_order_without_4f_moments": "none"}, "notes_on_the_results": {"notes": ["The bands are r²SCAN's, corrected by a fit to HSE06's own levels at 80 k-points. Near the edges the fit misses a point that is left out of it by about 7 meV, on average.", "The bands have an overlap of 2.35 eV, against an overlap of 2.03 eV in r²SCAN. A narrow gap or an overlap can change much with the method, and these results with it. The 4f electrons of Dy are held in the core. That leaves out their moments, which would scatter the carriers, and their levels, which may lie in the gap and trap them.", "Within 0.3 eV of their top, the valence bands have maxima at a point near k = (0, 0, 0.85) (2 valleys). Here k is in the reciprocal axes of the conventional cell. Valleys with a barrier of under 15 meV between them count as one.", "These bands leave out spin–orbit coupling, which our DFT code can't give with the PAW files that we made to hold 4f in the core. It would change the coefficient wherever it splits or moves a band's edge. In VASP's r²SCAN, the bands have an overlap of 1.95 eV with it, and an overlap of 1.90 eV without.", "BoltzTraP2 interpolated the bands from 817 k-points that symmetry leaves distinct, and misses further points in and around the overlap by about 6 meV.", "If the real crystal has a gap, even HSE06 may leave it too narrow or closed, since the structure was relaxed without one, which can move the bonds that set it.", "The undoped crystal's own electrons and holes change the coefficient by 10 μV/K or more up to 10²¹ per cm³ at 300 K, up to 10²¹ at 600 K and up to 10²¹ at 900 K, and the second set's often at heavier doping and lower temperature too. Those values hang on the overlap, and on giving electrons and holes the same relaxation time.", "The undoped values hang on the overlap, and the coefficient above all on the assumption that electrons and holes have the same relaxation time.", "The highest power factor is sought among the dopings of 10¹⁷ to 10²¹ per cm³ that give the coefficient the carriers' own sign, and leave the Fermi level within 0.5 eV of the overlap. At 300, 600 and 900 K it is still rising at one of those limits. At 300, 600 and 900 K its coefficient is under 100 μV/K in size, so the carriers' own conduction of heat would leave a poor thermoelectric.", "The remaining notes are on the crystal's structure and ground state.", "The crystal lies 25 meV per atom above another structure of this formula, one from our own calculations in space group P-6m2."]}, "run_times": {"this_property": ["Our DFT code, r²SCAN single point with band energies, 7 runs (5 atoms, 600 k-points): from 17 s (bands at 12 k-points) to 35 s (bands at 265 k-points) on 4 vCPUs (Intel Xeon), summing to 2.9 min.", "Gaussian-process model of a hybrid's correction to the bands, 4 runs: 2 s each on 4 vCPUs (AMD EPYC), summing to 8 s.", "Our DFT code, HSE06 single point with band energies, 3 runs (5 atoms, 75 k-points, light settings): from 55 s (bands at 28 k-points) to 69 s (bands at 20 k-points) on 16 vCPUs, summing to 3.2 min.", "BoltzTraP2, band interpolation and Boltzmann transport (5 atoms, 6 bands, 817 irreducible k-points): 53 s on 4 vCPUs (AMD EPYC).", "BoltzTraP2, band interpolation and search for valleys (5 atoms, 6 bands, 817 irreducible k-points): 45 s on 4 vCPUs (AMD EPYC).", "Together these used 70 vCPU-minutes."]}}